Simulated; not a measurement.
{"material": "amorphous Si₆₅Al₂₁B₁₄ oxide", "nominal_atomic_percent": {"Al": 7.43, "B": 4.96, "O": 64.6, "Si": 23.01}, "how_its_cells_were_made": "The learned potential PET-MAD-S 1.6 cooled 6 melts of about 98 atoms (starting temperature 3900 to 4500 K) at 110 to 120 K/ps, with its pressure corrected to DFT's, to 45% of their starting temperature, and then to 300 K in a few ps. VASP, in r²SCAN+rVV10 without spin, then relaxed each glass's atoms and volume at 0 K. Springs kept the hot anions from pairing. So fast a quench leaves more disorder than a real glass has, and the composition may really crystallise or unmix.", "cell": "Number 2 of 6. One cell's values scatter about the glass's.", "atoms_in_the_cell": {"Al": 7, "B": 5, "O": 64, "Si": 23}, "structure": {"method": "A learned potential's quench, last relaxed in r²SCAN+rVV10 by our DFT code.", "cubic_cell_side_angstrom": 11.112, "positions_angstrom": {"Al": [[3.6, 7.52, 5.81], [7.5, 7.02, 9.37], [5.82, 0.57, 7.44], [0.96, 5.7, 1.17], [5.55, 9.88, 5.36], [2.66, 10.47, 5.52], [9.59, 2.17, 0.48]], "B": [[11.01, 4.87, 3.75], [9.5, 10.07, 9.28], [4.82, 1.87, 5.27], [6.38, 4.84, 10.12], [6.86, 8.94, 0.43]], "O": [[10.56, 3.98, 9.05], [10.49, 8.05, 5.95], [6.66, 10.3, 0.4], [8.36, 5.83, 1.79], [0.03, 5.81, 10.87], [5.95, 1.2, 1.93], [7.96, 10.99, 2.7], [3.06, 0.5, 4.27], [4.15, 2.55, 6.27], [8.56, 3.96, 7.45], [9.21, 1.4, 4.66], [2.5, 3.08, 3.57], [6.91, 8.2, 10.44], [0.68, 1.53, 4.57], [10.7, 10.55, 8.84], [10.85, 5.31, 6.85], [9.99, 10.04, 4.02], [3.97, 4.47, 8.23], [1.72, 4.15, 1.33], [9.44, 3.83, 0.26], [1.22, 8.82, 7.86], [8.46, 10.09, 8.4], [1.69, 1.02, 2.13], [2.13, 4.22, 6.5], [1.81, 6.92, 6.39], [0.74, 8.75, 10.39], [8.73, 5.88, 9.78], [10.34, 3.72, 4.03], [4.41, 7.89, 2.07], [6.9, 1.89, 7.62], [11.08, 1.38, 0.04], [6.69, 3.75, 2.43], [3.97, 9.27, 5.85], [1.91, 6.99, 1.8], [8.14, 1.3, 0.43], [8.28, 9.21, 5.74], [6.2, 4.47, 7.02], [6.35, 9.99, 7.01], [10.61, 2.75, 6.55], [5.35, 0.6, 5.64], [1.46, 9.28, 5.22], [0.14, 10.13, 1.35], [5.97, 5.9, 9.19], [6.78, 3.7, 9.52], [4.22, 2.98, 1.67], [4.65, 6.7, 6.9], [2.3, 0.21, 6.93], [10.73, 5.64, 2.58], [7.63, 7.66, 7.78], [5.98, 8.81, 4.09], [9.4, 9.53, 10.55], [6.2, 6.3, 2.94], [3.74, 5.29, 2.54], [2.57, 2.29, 8.39], [10.11, 7.81, 1.28], [3.27, 7.1, 4.22], [6.31, 5.19, 0.31], [0.87, 5.4, 4.51], [2.14, 10.86, 9.45], [7.01, 8.38, 1.69], [10.18, 1.15, 2.32], [5.2, 2.47, 4.12], [4.48, 0.48, 8.48], [9.19, 7.52, 3.76]], "Si": [[0.35, 0.61, 1.37], [7.19, 0.38, 1.32], [10.67, 9.01, 0.35], [3.28, 6.86, 2.65], [2.9, 0.68, 8.33], [9.51, 8.71, 4.82], [3.0, 3.89, 2.24], [5.53, 2.61, 2.54], [5.16, 5.46, 7.75], [1.15, 5.41, 6.1], [9.94, 4.92, 10.29], [9.31, 0.3, 3.46], [5.89, 7.9, 2.75], [0.89, 8.36, 6.37], [0.99, 9.78, 9.15], [7.75, 9.16, 7.29], [10.15, 3.98, 7.51], [3.2, 3.34, 7.35], [6.85, 5.26, 1.87], [10.49, 2.37, 4.98], [7.11, 3.44, 7.9], [2.02, 1.54, 3.63], [9.5, 6.78, 2.35]]}}, "density": {"method": "The volume that VASP's r²SCAN+rVV10 gave after the learned potential's quench.", "known_error": "It was 4% from the measured density (root mean square) in 45 oxide glasses and dense films.", "g_per_cm3": 2.31}, "thermal_conductivity": {"method": "Calculated by the harmonic theory of Allen and Feldman, in r²SCAN+rVV10 without spin, by our plane-wave PAW DFT code. That relaxed the cell's atoms again at its volume, to 0.003 eV/Å, and found its force constants by perturbation theory, at 500 eV and Γ. They were interpolated to 4×4×4 wavevectors, with the long-ranged forces of the Born charges. A mode's diffusivity sums its couplings to the others by the heat flux, and we gave that sum's delta function a Gaussian's standard deviation of 1.6 meV, which is four spacings of the lower half of the modes. The modes have Bose–Einstein statistics, and the structure is frozen at every temperature. Anharmonicity, the long free paths of sound waves, any electrons' heat and a film's interfaces are left out.", "known_error": "It usually reads low, and it failed its check on films. For about 55 bulk oxide glasses at room temperature, it gave a median 0.8 of the measured value, and 0.65 to 1.1 for eight in ten. About a quarter of those were measured as diffusivities, which we multiplied by our own heat capacities. For 19 oxide and nitride films the median was 0.8 too, but that range was 0.5 to 1.6, and it predicted the changes between one laboratory's films no better than assuming none. In–Zn and In–Ga–Zn oxides read 0.45 to 0.75, and no oxide of Hf or Zr could be checked. Other temperatures are nearly unchecked, and the cold values can be much lower still, as Si₃N₄'s was at 100 K.", "at_300_k_w_per_m_k": 0.898, "along_x_y_and_z_at_300_k_w_per_m_k": [0.808, 1.02, 0.862], "by_temperature_w_per_m_k": {"100 K": 0.431, "150 K": 0.606, "200 K": 0.732, "250 K": 0.826, "300 K": 0.898, "400 K": 0.998, "500 K": 1.06, "600 K": 1.1}}, "dielectric_response": {"method": "Perturbation theory in r²SCAN+rVV10 by our DFT code, on a shifted 2×2×2 mesh, with the ions' part from the harmonic modes at Γ. One soft mode can dominate that part in a cell.", "known_error": "These weren't themselves checked against measurements. In 356 oxide cells both constants were a median 2% above those of a method in VASP, whose static constant erred by about 25% against measured oxides. That one was 1.6 to 1.8 times too high for five of nine films with much La or Zr, and only 0.4 to 0.6 of the four highest measured constants, those of Nb₂O₅, SrTa₂O₆, LaLuO₃ and a bismuth borate.", "electronic_dielectric_constant": 2.25, "static_dielectric_constant": 4.45, "mean_born_charges_e": {"Al": 2.66, "B": 2.29, "O": -1.62, "Si": 3.2}}, "run_times": ["r²SCAN+rVV10 relaxation, perturbation theory with a field and Allen–Feldman sums in our DFT code (99 atoms): 422 s on 16 vCPUs (AMD EPYC)."]}